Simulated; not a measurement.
{"formula": "Cs2RuCl4F2", "space_group": "I4/mmm", "property": "magnetic ground state among collinear orders", "method": {"name": "r²SCAN+rVV10", "program": "dft", "known_error": "On insulators without a U in our tests, it told rightly whether a magnet has a net moment or is an antiferromagnet in 124 of 135, missed measured ordered moments by 0.4 μB on average, and gave an order to 9 of 22 that really have none. Its competing phases and elements may have used any of our builds. Put on one zero, their energies agreed within 0.13 meV per atom in nine of ten, but about one magnetic run in fifty ended in another state."}, "notes": ["The moments are spins alone, and a site's is that within a sphere whose radius is about 0.4 of its atom's shortest bond. That holds only a third to three quarters of a 4d or 5d ion's spin.", "Without a U, the gap in r²SCAN+rVV10 of a compound with moments on an open d shell can be several times too narrow."], "caution": "Some of these results are doubtful; see the notes after them.", "structure": {"cell": {"a": 6.977, "c": 10.029}, "sites": [["Cs", "4d", 0, 0.5, 0.25], ["Ru", "2a", 0, 0, 0], ["Cl", "8h", 0.2383, 0.2383, 0], ["F", "4e", 0, 0, 0.1889]], "relaxed_in": "r²SCAN+rVV10", "starting_structure": "a calculated one, made by putting other elements into a structure from the Materials Project or the Crystallography Open Database and relaxing it with the learned potential PET-OMat"}, "values": {"magnetic_order": "antiferromagnetic", "kind_of_order_is_decided_in_this_method": false, "net_moment_μB_per_formula_unit": 0.0, "site_moments_μB": {"Ru": [1.15, -1.15], "F": [0.12, -0.12]}, "list_of_orders": [{"order": "the ground state's order (spins opposed in all of the Ru–Ru pairs at 6.98 Å and half at 7.03 Å)", "energy_meV_per_magnetic_atom": -0.8}, {"order": "spins opposed in none of the Ru–Ru pairs at 6.98 Å and all at 7.03 Å", "energy_meV_per_magnetic_atom": -0.7}, {"order": "spins opposed in half of the Ru–Ru pairs at 6.98 Å and half at 7.03 Å", "energy_meV_per_magnetic_atom": -0.6}, {"order": "parallel spins", "energy_meV_per_magnetic_atom": 0}]}, "ground_state": {"method": "r²SCAN+rVV10", "program": "dft", "energy_above_hull_meV_per_atom": 14}, "notes_on_the_results": {"notes": ["By their coarse meshes of k-points, the list's energies can be several meV off.", "The lowest orders that were compared lie within 1 meV per magnetic atom of each other, so in this method the crystal would order only below about 10 K, if at all, unless other pairs of spins couple more strongly.", "The magnetic order is undecided, since the lowest states are too close to rank with confidence. One of them has a net moment of 2.0 μB per formula unit, and the values are for another. Spins are opposed in all of the Ru–Ru pairs at 6.98 Å and in half at 7.03 Å. The spins form alternating (110) layers, 4.9 Å apart. With its spins parallel, the net moment is 2.00 μB per formula unit, which counts the spin outside the spheres too.", "This is the lowest state found from five collinear starts. The list's distances and energies, per Ru, are from rougher runs with fewer k-points, on the structure relaxed from parallel spins. With the full k-points, and relaxed only where that promised a gain, this state lies 0.8 meV per Ru below parallel spins. Relaxing this order promised next to no gain, so its structure is the one to which the parallel start relaxed. The gap depends on the order: in r²SCAN+rVV10 and on the same k-points, another state, with a net moment of 2.0 μB per formula unit, has a gap that is 0.16 eV narrower. The list leaves out the state without moments, which lies at +1014.", "The ground state leaves out spin–orbit coupling, which is strong on Ru, and can change or remove the moments, and with them the order and any gap."]}}